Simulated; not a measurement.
{"formula": "Ag2HfF7", "space_group": "C2/c", "property": "a calculation that gave no result", "of": {"calculation": "a fit to the energies of spin orders", "settings": {"transition": "Curie"}}, "method": {"name": "a fit to the energies of spin orders, for the crystal as relaxed in r²SCAN", "program": "The DFT code for the ground state"}, "notes": ["Those differ slightly, which adds to the error of any difference between the runs, and can by itself fail a check.", "The remaining notes are on the crystal's structure and ground state.", "r²SCAN can choose the wrong magnetic order, or give one to a crystal that really has none."], "caution": "The crystal's structure or ground state is in some doubt; see the notes after the results.", "structure": {"cell": {"a": 11.885, "b": 6.285, "c": 7.378, "beta": 120.18}, "sites": [["Ag", "8f", 0.1643, -0.0049, 0.2274], ["Hf", "4e", 0, 0.5054, 0.25], ["F", "4e", 0, 0.884, 0.25], ["F", "8f", 0.0753, 0.3588, 0.054], ["F", "8f", 0.1214, 0.2628, 0.4203], ["F", "8f", 0.1837, 0.3696, 0.8267]], "relaxed_in": "r²SCAN", "starting_structure": "a calculated one from the Alexandria database"}, "ground_state": {"method": "r²SCAN", "program": "dft", "energy_above_hull_meV_per_atom": 18, "magnetic_order": "ferromagnetic", "kind_of_order_is_decided_in_this_method": false}, "notes_on_the_results": {"notes": ["The calculation in r²SCAN gave no ordering temperature. The couplings were to be fitted to the energies of collinear orders. 15 runs were made, in cells of up to 40 atoms, of which 2 are left out, for moments that changed their sizes or directions. The k-meshes have 36 to 72 points. That leaves too few to fix the couplings, so there are no values. Spins that turn over or change size with their order don't follow a Heisenberg model.", "The remaining notes are on the crystal's structure and ground state.", "The crystal's relaxation moved far from the starting structure.", "The magnetic order is undecided, since the lowest states are too close to rank with confidence.", "The gap depends on the order: in r²SCAN and on the same k-points, another state, with opposed spins and no net moment, has a gap that is 0.12 eV wider.", "Without a U, the gap in r²SCAN of a compound with moments on an open d shell can be several times too narrow."]}, "run_times": {"this_calculation": ["r²SCAN single point, 9 runs (spin-polarised): from 34 s (40 atoms, 36 k-points) to 1.8 min (40 atoms, 48 k-points) on 16 vCPUs (AMD EPYC), summing to 8.2 min.", "r²SCAN single point, 8 runs (spin-polarised): from 14 s (20 atoms, 72 k-points) to 44 s (40 atoms, 48 k-points) on 16 vCPUs (AMD EPYC), summing to 3.3 min.", "Together these used 3.1 vCPU-hours."]}}